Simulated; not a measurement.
{"formula": "AgCu2PS4", "space_group": "Pmn2_1", "property": "point defect", "of": {"defect": "Sr on Ag's site"}, "method": {"name": "r²SCAN supercell at one k-point, searched from several starting structures in PBEsol, corrected for its size, and set against HSE06's band edges", "program": "VASP 6.6.1, with our DFT code for the band edges and the permittivity, and pydefect 0.10.1 for the correction", "known_error": "Twenty donors' levels were 0.15 eV from measured ones on average, but the seven deeper than 0.1 eV were 0.4 off and the worst 1.4; formation energies were 0.5 eV off for Schottky and Frenkel pairs, nearly all in halides, and a like calculation of neutral oxygen vacancies was 0.8 eV off."}, "notes": ["Charges from +1 to −1 were calculated, in a supercell of 64 atoms whose images lie 11.6 Å apart. There, at one mean-value k-point, away from Γ, VASP relaxed nine defect structures with PBEsol, and then, with r²SCAN, the best at each charge that the defect held. A relaxation stops, often at its first step in the second functional, once it is predicted to gain under 4 meV more in the first or 8 meV in the second, and that gain is counted. One that runs out of steps may have up to 50 meV left. The size correction (after Kumagai and Oba) uses a static permittivity of 9.3 to 9.8 by axis.", "The remaining notes are on the crystal's structure and ground state.", "r²SCAN puts Cu's and Ag's filled d levels too high, so such a compound's gap is typically 0.6 to 1.1 eV too narrow, and can close."], "caution": "Some of these results are doubtful; see the notes after them.", "structure": {"cell": {"a": 7.634, "b": 6.267, "c": 6.176}, "sites": [["Ag", "2a", 0, 0.1481, 0], ["Cu", "4b", 0.2486, 0.3189, 0.501], ["P", "2a", 0, 0.813, 0.5087], ["S", "2a", 0, 0.1344, 0.5936], ["S", "2a", 0, 0.7789, 0.1741], ["S", "4b", 0.2204, 0.6624, 0.6334]], "relaxed_in": "r²SCAN", "starting_structure": "a calculated one from the Materials Project"}, "values": {"host_band_gap_eV": 2.42, "stable_charges": null, "transition_levels": [{"charges": "+1/0", "above_valence_band_eV": null, "below_conduction_band_eV": null}, {"charges": "0/-1", "above_valence_band_eV": null, "below_conduction_band_eV": null}], "formation_energy_with_fermi_level_at_valence_band_top_eV": {"+1": 0.73, "0": null, "-1": 4.84}, "formation_energy_with_fermi_level_in_mid_gap_eV": null, "growth_for_these_energies": {"favours_the_defect": "most", "chemical_potentials_from_elements_at_0_K_eV": {"Sr": -5.04, "Ag": -0.14}, "in_equilibrium_with": ["solid Cu₃PS₄ from the Materials Project", "solid Ag₇PS₆ from the Materials Project", "solid Sr₂P₂S₆ from the Materials Project"]}, "unpaired_electrons": {"+1": 0, "0": 1, "-1": 0}}, "ground_state": {"method": "r²SCAN", "program": "our DFT code", "energy_above_hull_meV_per_atom": 0, "magnetic_order": "none"}, "notes_on_the_results": {"notes": ["Aligned by the mean electrostatic potential, HSE06's valence-band top lies 0.68 eV below r²SCAN's, and its conduction-band bottom 0.20 eV above r²SCAN's, whose gap is 1.53 eV with the supercell's settings. Unless it is said below, a deep level stays put while those edges move, so its depth changes by that edge's shift.", "The charges' crossing (+1/−1) lies 2.05 eV above the valence-band top.", "At a charge of +1, it has 5 S at 2.82 to 3.27 Å, where Ag had 4 S at 2.51 to 2.58 Å, and lies 0.4 Å off the site. At a charge of −1, it has 5 S at 2.80 to 3.05 Å, where Ag had 4 S at 2.51 to 2.58 Å, and lies 0.4 Å off the site. At a charge of 0 the defect has the localised electron. 22% of its orbital is on one S, with 20% on one P and 14% in all on two more S nearby. The first S's bond to P, of 2.10 Å, lengthens by 0.40 Å, its 2 bonds to Cu, of 2.28 Å, shorten by 0.06 Å, its bond to Ag, of 2.56 Å, shortens by 0.08 Å, and its bond to Sr, of 3.27 Å, shortens by 0.27 Å. The S moves 0.34 Å relative to those neighbours.", "The following capture's numbers are only for information, and aren't settled, since the energy of one of its two charges isn't. At a charge of 0 the defect can capture a hole from the valence-band top, which frees 1.83 eV. The atoms then move, by 5.1 amu^½ Å in mass-weighted distance, and give 0.65 eV to phonons, so the emission peaks at 1.18 eV. By the forces that set off that motion, the phonons' mean energy is 22 meV, and so the Huang–Rhys factor is 29. That makes the band 0.28 eV wide at half its height in the cold, and 0.44 eV at 300 K. The two states' parabolas cross 0.53 eV up, which is the classical barrier to capture without light. Any error in HSE06's gap passes into these energies.", "At a charge of 0 the electron is loosely trapped. In our tests such ones came out up to 1.1 eV deeper than in HSE06, so that charge's energy and levels aren't settled. That charge may be the lowest in mid-gap, so the energy there isn't settled.", "These numbers aren't settled, and are only for information. The charges that came out stable are +1, 0 and −1. With the Fermi level at the valence-band top, the formation energy came out at 2.56 eV at a charge of 0. A localised carrier's energy is from an orbital of the distorted cell without it, and moves with its band edge from r²SCAN to HSE06. Counted from the valence-band top, the runs put the level (+1/0) at 1.83 eV and the level (0/−1) at 2.27 eV. In mid-gap the formation energy came out at 1.94 eV.", "Only the nearest neighbours are listed, so longer bonds may be left out. HSE06 often makes so wide a gap too narrow, by a few tenths of an eV or, in the widest, by over 2 eV, so levels may lie further from one edge or both than is given, and one just inside the true gap may be missed. The edges' error also passes into the formation energies of charged states, and of those with a shallow or localised carrier."]}, "run_times": {"this_property": ["Our DFT code, r²SCAN single point (16 atoms, 36 k-points): 14 s on 4 vCPUs (AMD EPYC).", "Our DFT code, HSE06 single point with band energies (16 atoms, 36 k-points, bands at 4 k-points): 96 s on 16 vCPUs (AMD EPYC).", "Our DFT code, r²SCAN single point with band energies (16 atoms, 64 k-points, bands at 4 k-points): 18 s on 4 vCPUs (AMD EPYC).", "Our DFT code, r²SCAN DFPT Γ-point phonons, permittivity and Born charges with their ground state (16 atoms, 54 k-points, 54-point k-mesh for the density and further k-points of its own for the field's response): 81 s on 16 vCPUs (AMD EPYC).", "pydefect, finite-size charge corrections, 16 runs: 2 to 3 s each on 4 vCPUs (Intel Xeon), summing to 33 s.", "Its runs, timed or not, include those on the perfect crystal, and any on an element, but not those behind its hull of competing phases."]}}